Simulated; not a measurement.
{"formula": "Hf3N4", "space_group": "I-43d", "property": "point defect", "of": {"defect": "Al on Hf's site"}, "method": {"name": "r²SCAN supercell at one k-point, searched from several starting structures in PBEsol, corrected for its size, and set against HSE06's band edges", "program": "VASP 6.6.1, with our DFT code for the band edges and the permittivity, and pydefect 0.10.1 for the correction", "known_error": "Twenty-four acceptors' levels were 0.26 eV from measured ones on average, and mostly too deep; formation energies were 0.5 eV off for Schottky and Frenkel pairs, nearly all in halides, and a like calculation of neutral oxygen vacancies was 0.8 eV off."}, "notes": ["Charges from +1 to −1 were calculated, in a supercell of 56 atoms whose images lie 9.5 Å apart. There, at one mean-value k-point, away from Γ, VASP relaxed eight defect structures with PBEsol, and then, with r²SCAN, the best at each charge that the defect held. A relaxation stops, often at its first step in the second functional, once it is predicted to gain under 4 meV more in the first or 8 meV in the second, and that gain is counted. One that runs out of steps may have up to 50 meV left. The size correction (after Kumagai and Oba) uses a static permittivity of 41.", "The remaining notes are on the crystal's structure and ground state.", "The measured crystal that matches it was made under high pressure, and may be only metastable at normal pressure.", "A real form can lie above another if it is made at high pressure or temperature. DFT can also misrank two forms, as r²SCAN puts rutile above anatase, and hcp Co above bcc.", "The gap in r²SCAN is typically 20 to 30% too narrow, by our tests.", "With spin–orbit coupling a gap in r²SCAN is usually too narrow, so it needn't be nearer the real one than the gap without."], "caution": "Some of these results are doubtful; see the notes after them.", "structure": {"cell": {"a": 6.708}, "sites": [["Hf", "12a", 0.375, 0, 0.25], ["N", "16c", 0.0649, 0.0649, 0.0649]], "relaxed_in": "r²SCAN", "starting_structure": "a measured one from the Crystallography Open Database"}, "values": {"host_band_gap_eV": 1.95, "stable_charges": [1, -1], "further_charges_may_be_stable": true, "transition_levels": [{"charges": "+1/-1", "above_valence_band_eV": 0.01, "below_conduction_band_eV": 1.94}], "formation_energy_with_fermi_level_at_valence_band_top_eV": {"+1": 3.19, "-1": 3.21}, "formation_energy_with_fermi_level_in_mid_gap_eV": 2.24, "growth_for_these_energies": {"chemical_potentials_from_elements_at_0_K_eV": {"Al": -3.26, "Hf": -4.17}, "in_equilibrium_with": ["solid Hf₄N₅ from Alexandria", "solid AlN from the Materials Project"]}}, "ground_state": {"method": "r²SCAN", "program": "our DFT code", "energy_above_hull_meV_per_atom": 87, "magnetic_order": "none"}, "notes_on_the_results": {"notes": ["Aligned by the mean electrostatic potential, HSE06's valence-band top lies 0.41 eV below r²SCAN's, and its conduction-band bottom 0.18 eV above r²SCAN's, whose gap is 1.36 eV with the supercell's settings. These values leave out spin–orbit coupling, which narrows the ground state's gap by 0.11 eV. Unless it is said below, a deep level stays put while those edges move, so its depth changes by that edge's shift.", "The level (+1/−1) takes more than one electron at once, but there the charge 0 lies 0.00 eV higher by a hydrogen-like estimate, so near that a negative U isn't shown.", "At a charge of −1, it has 8 N at 2.03 to 2.61 Å, where Hf had 8 N at 2.19 to 2.46 Å. At a charge of +1, it has 5 N at 1.90 to 2.13 Å, where Hf had 8 N at 2.19 to 2.46 Å (of which 3 N are now 2.41 to 2.96 Å away), and lies 0.4 Å off the site, and one N atom has moved 1.4 Å off its site.", "By these energies the crystal can't form from N₂ at 1000 K and 1 bar (−1.03 eV for N), so the growth that needs the least of that gas is taken, whether or not it is the best.", "The level (+1/−1) lies inside r²SCAN's own valence band, and would leave the gap if it moved with that edge to HSE06's. The level (+1/−1) lies so near the valence-band top that the charge +1 may not be stable. This Al has no valence electron left to give once the defect's charge is −1, so at +1 the further holes are on the host's atoms, some of which may have formed a new bond. Only the nearest neighbours are listed, so longer bonds may be left out.", "The remaining notes are on the crystal's structure and ground state.", "The crystal lies 87 meV per atom above another structure of this formula, one from OQMD in space group C2/m."]}, "run_times": {"this_property": ["Our DFT code, HSE06 single point with band energies (14 atoms, 5×5×5 k-mesh, bands at 1 k-point): 54 s on 16 vCPUs (AMD EPYC).", "Our DFT code, r²SCAN single point with band energies (14 atoms, 5×5×5 k-mesh, bands at 4 k-points): 10 s on 4 vCPUs (AMD EPYC).", "Our DFT code, r²SCAN DFPT Γ-point phonons, permittivity and Born charges with their ground state (14 atoms, 6×6×6 k-mesh, further k-points of its own for the field's response): 65 s on 16 vCPUs (AMD EPYC).", "pydefect, finite-size charge corrections, 7 runs: 2 to 3 s each on 4 vCPUs (AMD EPYC), summing to 16 s.", "Its runs, timed or not, include those on the perfect crystal, and any on an element, but not those behind its hull of competing phases."]}}